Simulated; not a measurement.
{"material": "VSi₂ on InGaP₂(110)", "family": "semiconductors under one contact", "design": {"semiconductor": "InGaP2", "face": "(110)", "contact": "VSi2"}, "name": "VSi₂ on InGaP₂(110)", "semiconductor": "InGaP2", "semiconductor_face": "(110)", "contact": "VSi2", "contact_structure": "CrSi₂ type", "contact_space_group": "P6_222", "spin": "none, so any magnetic order is left out", "terminating_element": null, "segregated_element": null, "method": "Periodic cells of alternating semiconductor and contact, each with two interfaces and its own orientation of the contact, which takes the strain. The learned potential PET-MAD chose each cell's endings and arrangement. Our DFT code then relaxed all but the semiconductor's middle in r²SCAN (PAW, 480 eV). A barrier joins r²SCAN's Fermi level to the bulk's HSE06 band edges through the electrostatic potential in that middle, with spin–orbit coupling in the valence edge. It and the interface energy are means of the cell's two interfaces. The interface energy is against the bulk semiconductor and the strained contact, whose strain energy is the learned potential's, at the chemical potentials given, which are in the middle of any range that is left free, and against the pure element for any added atoms. That with no reservoir has each cell at the potentials that favour it least, of those that the two crystals allow with the difference between the two mixed elements held as given. A relaxation has settled once its forces are under 0.12 eV/Å and the next step promises under 0.03 eV, or once they are under 0.35 eV/Å and two steps have gained under 0.03 eV.", "check_against_measurements": {"summary": "The calculated electron barriers were compared with 84 published values, for cleanly laid metals and a few silicides on 16 semiconductors, and their difference between two semiconductors under one contact was 0.42 eV off (root mean square), or 0.38 eV without two partly finished cases. Diamond, SiC, GaN and ZnO were then set aside, as their barriers had been 0.6 to 1.2 eV off in separate checks of changing the contact, and on the other eleven it was 0.30 eV off, against 0.58 eV for predicting none, with barriers that were 0.16 eV too low on average, and nearly 0.4 eV on ZnS, ZnTe and CdTe. The difference between two contacts on one III–V crystal was worse than predicting none, and so was that between two nitrides or other such compounds on Si or Ge. On Ge, counting a later comparison, six of the seven contacts that were calculated under 0.35 eV measure 0.49 to 0.60. The ordered alloys, InAs, GaSb, AlSb, AlP, BP, BAs, BeTe, CdSe, the polar faces of CdS, compound contacts on any of these but Si and Ge, hole barriers, interface energies and the effect of changing the face are unchecked.", "properties": {"electron barrier": {"bar": "missed, with an error in a change of 0.42 eV, against a bar of 0.40 and 1.50 for predicting no change, once two partly finished cases are counted", "least_change_taken_as_resolved": "0.45 eV"}}, "failed": {"a barrier's change between two contacts on one III–V crystal": "an error in a change of 0.22 eV, against a bar of 0.40 and 0.17 for predicting no change", "a barrier's change between two nitrides or other such compounds on Si or Ge": "an error in a change of 0.36 eV, against a bar of 0.40 and 0.26 for predicting no change"}}, "notes": ["every interface is clean and at 0 K; the search lets the outer 3 to 4 Å of each crystal mix, which for a reactive metal can take up most or all of the contact, as that may be only 11 Å thick", "the search is short and can miss the lowest arrangement, and the barriers have no image lowering or band bending", "the k-mesh is shifted to leave out the zone's centre, so states at a band's very edge aren't sampled; a negative barrier means that the Fermi level lies in the band, and its size is rough", "VASP supplied the band edges' small steps from the k-mesh to the true extrema, and the spin–orbit shift", "the two mixed elements' chemical potentials differ as the energies of formation of InP and GaP do, or as nearly as the contact allows", "InGaP₂ is an ordered crystal, which stands for the alloy with equal parts"], "electron_barrier_eV": 0.72, "hole_barrier_eV": 1.01, "hse06_band_gap_eV": 1.73, "interface_energy_J_per_m2": 1.61, "interface_energy_with_no_reservoir_J_per_m2": 1.73, "values_are": "means over the cells", "cells_without_a_result": 0, "barrier_standard_error_eV": 0.14, "barrier_standard_error_is": "from these cells' scatter", "chemical_potentials_against_the_elements_eV": {"In": -0.35, "Ga": -0.64, "P": -0.35, "V": -0.7, "Si": -0.35}, "cells": [{"contact_face": "(0001)", "contact_strains_percent": [2.0, 0.9], "area_angstrom2": 91.5, "formula": "Ga31In28P61Si90V45", "electron_barrier_eV": 0.58, "hole_barrier_eV": 1.15, "interface_energy_J_per_m2": 1.79, "k_mesh": [4, 2, 1], "largest_force_eV_per_angstrom": 0.078, "relaxation_settled": true, "thickest_mixed_layer_angstrom": 0.0, "contact_atoms": 135, "contact_atoms_over_3.6_angstrom_from_the_semiconductors": 105, "structure_from_the_learned_potential": {"lattice_angstrom": [[-8.004, 0.0, 0.0], [-4.002, -11.427, 0.0], [-4.644, -2.221, 48.974]], "species": ["V", "Si", "Si", "Si", "V", "V", "Si", "V", "Si", "V", "Si", "Si", "Si", "Si", "Si", "V", "Si", "Si", "Si", "V", "Si", "Si", "Si", "Si", "V", "V", "V", "Si", "Si", "Si", "P", "P", "P", "P", "Ga", "P", "Ga", "Ga", "In", "In", "P", "In", "P", "P", "In", "P", "P", "P", "P", "Ga", "Ga", "P", "Ga", "Ga", "In", "In", "In", "In", "P", "P", "P", "P", "Ga", "P", "Ga", "P", "Ga", "P", "Ga", "P", "P", "In", "P", "In", "P", "In", "P", "In", "Ga", "P", "Ga", "P", "Ga", "P", "Ga", "P", "P", "In", "P", "In", "P", "In", "P", "In", "Ga", "P", "Ga", "P", "Ga", "P", "Ga", "P", "P", "In", "P", "In", "P", "In", "P", "In", "Ga", "P", "Ga", "P", "Ga", "P", "Ga", "P", "P", "P", "P", "P", "In", "In", "In", "In", "Ga", "Ga", "P", "Ga", "Ga", "P", "P", "P", "P", "In", "P", "P", "In", "P", "In", "In", "Ga", "Ga", "P", "Ga", "P", "Ga", "P", "P", "Si", "Si", "V", "Si", "Si", "Si", "V", "V", "Si", "Si", "Si", "Si", "Si", "V", "V", "Si", "Si", "Si", "V", "Si", "V", "V", "V", "Si", "Si", "Si", "V", "Si", "Si", "Si", "V", "V", "V", "V", "V", "Si", "Si", "Si", "Si", "Si", "Si", "Si", "Si", "Si", "Si", "Si", "Si", "Si", "Si", "Si", "V", "V", "V", "V", "V", "Si", "Si", "Si", "Si", "Si", "Si", "Si", "Si", "Si", "Si", "Si", "Si", "Si", "Si", "Si", "V", "V", "V", "V", "V", "V", "V", "V", "V", "V", "Si", "Si", "Si", "Si", "Si", "Si", "Si", "Si", "Si", "Si", "Si", "Si", "Si", "Si", "Si", "V", "V", "V", "V", "V", "Si", "Si", "Si", "Si", "Si"], "cartesian_positions_angstrom": [[-4.612, -5.527, -18.246], [-9.933, -5.541, -18.241], [-7.258, -5.494, -18.238], [-5.962, -3.267, -18.213], [-4.586, -0.97, -18.192], [-8.642, -3.248, -18.202], [-7.268, -0.955, -18.199], [-8.572, -7.815, -18.177], [-9.895, -10.123, -18.167], [-4.601, -10.11, -18.16], [-3.269, -3.224, -18.176], [-3.264, -7.805, -18.159], [-1.962, -1.015, -18.149], [-7.247, -10.063, -18.122], [-5.926, -7.839, -18.118], [-8.598, -5.455, -16.203], [-11.258, -10.369, -16.175], [-3.266, -5.477, -16.204], [-9.889, -7.529, -16.136], [-4.681, -3.288, -16.139], [-5.962, -5.467, -16.162], [-7.283, -3.255, -16.128], [-5.948, -1.1, -16.11], [-5.941, -10.491, -16.081], [-0.518, -1.038, -16.065], [-4.548, -7.675, -16.058], [-8.609, -10.188, -16.037], [-7.323, -7.521, -16.016], [-3.357, -1.065, -15.95], [-1.991, -3.16, -15.953], [-6.276, -8.884, -14.601], [-10.498, -8.99, -14.594], [-1.843, -4.62, -14.155], [-5.477, -4.209, -13.926], [-5.099, -0.115, -13.888], [-7.563, -0.524, -13.871], [-7.562, -5.481, -13.847], [-4.012, -6.03, -13.845], [-2.039, -2.908, -12.176], [-9.953, -8.498, -12.06], [-4.001, -1.233, -12.052], [-6.023, -8.545, -12.0], [-7.982, -1.467, -11.955], [-7.95, -6.921, -11.973], [-5.884, -2.893, -11.82], [-3.986, -7.082, -11.772], [-9.959, -10.146, -10.117], [-5.985, -10.156, -10.069], [-2.036, -4.372, -10.058], [-7.977, -0.021, -10.038], [-3.97, -0.036, -10.014], [-6.008, -4.456, -9.886], [-8.042, -5.693, -9.943], [-3.998, -5.706, -9.863], [-9.998, -8.619, -8.037], [-6.003, -8.586, -8.024], [-1.992, -2.851, -8.012], [-6.002, -2.822, -7.959], [-8.001, -1.282, -8.018], [-3.989, -1.297, -8.006], [-8.02, -7.042, -8.002], [-3.984, -7.062, -7.952], [-8.004, -5.714, -6.003], [-10.005, -10.119, -6.003], [-4.002, -5.714, -6.003], [-6.003, -10.119, -6.003], [-4.002, 0.0, -6.003], [-6.003, -4.406, -6.003], [0.0, 0.0, -6.003], [-2.001, -4.406, -6.003], [-8.004, -7.021, -4.002], [-10.005, -8.57, -4.002], [-4.002, -7.021, -4.002], [-6.003, -8.57, -4.002], [-4.002, -1.308, -4.002], [-6.003, -2.857, -4.002], [-8.004, -1.308, -4.002], [-2.001, -2.857, -4.002], [-8.004, -5.714, -2.001], [-10.005, -10.119, -2.001], [-4.002, -5.714, -2.001], [-6.003, -10.119, -2.001], [-4.002, 0.0, -2.001], [-6.003, -4.406, -2.001], [0.0, 0.0, -2.001], [-2.001, -4.406, -2.001], [-8.004, -7.021, 0.0], [-10.005, -8.57, 0.0], [-4.002, -7.021, 0.0], [-6.003, -8.57, 0.0], [-4.002, -1.308, 0.0], [-6.003, -2.857, 0.0], [-8.004, -1.308, 0.0], [-2.001, -2.857, 0.0], [-8.004, -5.714, 2.001], [-10.005, -10.119, 2.001], [-4.002, -5.714, 2.001], [-6.003, -10.119, 2.001], [-4.002, 0.0, 2.001], [-6.003, -4.406, 2.001], [0.0, 0.0, 2.001], [-2.001, -4.406, 2.001], [-8.004, -7.021, 4.002], [-10.005, -8.57, 4.002], [-4.002, -7.021, 4.002], [-6.003, -8.57, 4.002], [-4.002, -1.308, 4.002], [-6.003, -2.857, 4.002], [-8.004, -1.308, 4.002], [-2.001, -2.857, 4.002], [-8.004, -5.714, 6.003], [-10.005, -10.119, 6.003], [-4.002, -5.714, 6.003], [-6.003, -10.119, 6.003], [-4.002, 0.0, 6.003], [-6.003, -4.406, 6.003], [0.0, 0.0, 6.003], [-2.001, -4.406, 6.003], [-8.022, -1.354, 7.957], [-3.994, -1.326, 7.997], [-7.999, -7.008, 7.998], [-4.012, -7.012, 8.022], [-10.008, -8.545, 7.966], [-6.002, -8.574, 8.019], [-2.017, -2.897, 8.022], [-6.001, -2.875, 8.023], [-8.01, -0.036, 9.902], [-3.974, 0.018, 9.944], [-10.012, -10.18, 9.898], [-8.03, -5.703, 9.983], [-4.021, -5.735, 10.033], [-5.973, -10.119, 10.049], [-2.043, -4.413, 10.081], [-6.004, -4.425, 10.081], [-8.015, -1.415, 11.835], [-10.116, -8.6, 11.825], [-8.052, -7.137, 11.868], [-4.009, -1.17, 11.999], [-5.931, -2.805, 12.019], [-4.081, -7.036, 12.06], [-2.075, -2.818, 12.081], [-6.044, -8.674, 12.157], [-7.781, -0.356, 13.906], [-4.29, 0.193, 13.944], [-10.331, -9.92, 13.93], [-8.122, -6.218, 14.018], [-1.864, -4.392, 14.076], [-3.315, -6.324, 14.18], [-5.921, -10.305, 14.243], [-5.446, -3.095, 14.626], [-5.937, -8.855, 16.057], [-4.757, -6.672, 16.072], [-11.129, -8.925, 16.102], [-4.323, -1.854, 16.109], [-8.635, -4.313, 16.118], [-1.842, -1.982, 16.135], [-3.257, -4.293, 16.123], [-7.28, -1.981, 16.14], [-6.173, -4.49, 16.143], [-9.797, -6.696, 16.163], [-9.859, -11.146, 16.198], [-8.494, -8.899, 16.215], [-4.557, -11.2, 16.246], [-7.212, -11.143, 16.261], [-7.296, -6.629, 16.294], [-3.88, -7.72, 18.192], [-2.611, -5.485, 18.195], [-6.589, -3.174, 18.205], [-5.245, -5.471, 18.23], [-3.908, -3.163, 18.208], [-5.228, -10.011, 18.251], [-5.228, -0.91, 18.271], [-1.251, -3.176, 18.262], [-10.584, -10.044, 18.253], [-2.564, -0.928, 18.265], [-7.866, -0.883, 18.277], [-9.248, -7.75, 18.301], [-7.922, -5.426, 18.281], [-7.889, -10.018, 18.295], [-6.575, -7.788, 18.294], [-5.245, -3.182, 20.324], [-1.233, -0.893, 20.343], [-9.24, -10.04, 20.352], [-5.231, -7.75, 20.346], [-9.255, -5.463, 20.333], [-6.576, -0.868, 20.353], [-6.57, -10.015, 20.356], [-10.61, -7.727, 20.34], [-6.58, -5.449, 20.336], [-2.599, -3.16, 20.326], [-7.889, -3.206, 20.331], [-3.885, -0.916, 20.347], [-3.887, -10.063, 20.343], [-7.894, -7.77, 20.361], [-3.894, -5.489, 20.318], [-1.94, -2.043, 22.424], [-9.94, -11.18, 22.44], [-5.935, -8.89, 22.435], [-9.94, -6.61, 22.423], [-5.944, -4.32, 22.422], [-7.243, -2.039, 22.431], [-7.241, -11.182, 22.439], [-3.238, -8.896, 22.436], [-7.24, -6.607, 22.435], [-3.242, -4.322, 22.425], [-4.543, -2.041, 22.428], [-4.539, -11.181, 22.438], [-8.542, -8.896, 22.438], [-4.537, -6.601, 22.426], [-8.546, -4.322, 22.424], [-6.587, -3.206, 24.52], [-2.583, -0.924, 24.522], [-10.591, -10.062, 24.526], [-6.589, -7.776, 24.52], [-2.585, -5.49, 24.51], [-7.893, -0.873, 24.528], [-7.897, -10.015, 24.524], [-3.896, -7.725, 24.516], [-7.896, -5.437, 24.517], [-3.894, -3.157, 24.519], [-1.238, -3.181, 24.522], [-5.24, -0.898, 24.528], [-5.241, -10.039, 24.527], [-9.244, -7.752, 24.521], [-5.243, -5.465, 24.518], [-5.241, -3.179, 26.608], [-1.238, -0.897, 26.614], [-9.242, -10.045, 26.61], [-5.241, -7.756, 26.599], [-9.244, -5.464, 26.596], [-6.584, -0.875, 26.622], [-6.591, -10.022, 26.61], [-10.593, -7.738, 26.601], [-6.586, -5.441, 26.604], [-2.583, -3.153, 26.604], [-7.893, -3.201, 26.616], [-3.89, -0.92, 26.617], [-3.896, -10.07, 26.614], [-7.899, -7.78, 26.606], [-3.891, -5.489, 26.596], [-1.941, -2.044, 28.702], [-9.945, -11.179, 28.72], [-5.921, -8.91, 28.684], [-9.947, -6.603, 28.671], [-5.95, -4.313, 28.697], [-7.244, -2.039, 28.722], [-7.234, -11.186, 28.72], [-3.232, -8.906, 28.696], [-7.248, -6.608, 28.685], [-3.249, -4.32, 28.686], [-4.546, -2.034, 28.706], [-4.526, -11.193, 28.714], [-8.532, -8.909, 28.692], [-4.558, -6.595, 28.675], [-8.552, -4.33, 28.696]]}, "structure_relaxed_in_r2scan": {"lattice_angstrom": [[-8.004, 0.0, 0.0], [-4.002, -11.427, 0.0], [-4.666, -2.199, 49.04]], "species": ["V", "Si", "Si", "Si", "V", "V", "Si", "V", "Si", "V", "Si", "Si", "Si", "Si", "Si", "V", "Si", "Si", "Si", "V", "Si", "Si", "Si", "Si", "V", "V", "V", "Si", "Si", "Si", "P", "P", "P", "P", "Ga", "P", "Ga", "Ga", "In", "In", "P", "In", "P", "P", "In", "P", "P", "P", "P", "Ga", "Ga", "P", "Ga", "Ga", "In", "In", "In", "In", "P", "P", "P", "P", "Ga", "P", "Ga", "P", "Ga", "P", "Ga", "P", "P", "In", "P", "In", "P", "In", "P", "In", "Ga", "P", "Ga", "P", "Ga", "P", "Ga", "P", "P", "In", "P", "In", "P", "In", "P", "In", "Ga", "P", "Ga", "P", "Ga", "P", "Ga", "P", "P", "In", "P", "In", "P", "In", "P", "In", "Ga", "P", "Ga", "P", "Ga", "P", "Ga", "P", "P", "P", "P", "P", "In", "In", "In", "In", "Ga", "Ga", "P", "Ga", "Ga", "P", "P", "P", "P", "In", "P", "P", "In", "P", "In", "In", "Ga", "Ga", "P", "Ga", "P", "Ga", "P", "P", "Si", "Si", "V", "Si", "Si", "Si", "V", "V", "Si", "Si", "Si", "Si", "Si", "V", "V", "Si", "Si", "Si", "V", "Si", "V", "V", "V", "Si", "Si", "Si", "V", "Si", "Si", "Si", "V", "V", "V", "V", "V", "Si", "Si", "Si", "Si", "Si", "Si", "Si", "Si", "Si", "Si", "Si", "Si", "Si", "Si", "Si", "V", "V", "V", "V", "V", "Si", "Si", "Si", "Si", "Si", "Si", "Si", "Si", "Si", "Si", "Si", "Si", "Si", "Si", "Si", "V", "V", "V", "V", "V", "V", "V", "V", "V", "V", "Si", "Si", "Si", "Si", "Si", "Si", "Si", "Si", "Si", "Si", "Si", "Si", "Si", "Si", "Si", "V", "V", "V", "V", "V", "Si", "Si", "Si", "Si", "Si"], "cartesian_positions_angstrom": [[-4.607, -5.552, -18.282], [-9.942, -5.569, -18.256], [-7.235, -5.513, -18.254], [-5.959, -3.296, -18.247], [-4.578, -1.003, -18.21], [-8.626, -3.276, -18.231], [-7.247, -0.965, -18.196], [-8.562, -7.837, -18.187], [-9.872, -10.139, -18.158], [-4.562, -10.13, -18.157], [-3.263, -3.252, -18.207], [-3.248, -7.826, -18.15], [-1.959, -1.049, -18.17], [-7.218, -10.073, -18.138], [-5.927, -7.87, -18.128], [-8.606, -5.447, -16.222], [-11.185, -10.413, -16.145], [-3.281, -5.452, -16.218], [-9.887, -7.493, -16.125], [-4.675, -3.28, -16.173], [-5.92, -5.489, -16.174], [-7.272, -3.298, -16.168], [-5.919, -1.152, -16.103], [-5.942, -10.515, -16.096], [-0.519, -1.074, -16.097], [-4.569, -7.695, -16.069], [-8.559, -10.201, -16.044], [-7.282, -7.496, -16.032], [-3.324, -1.091, -15.973], [-1.991, -3.181, -15.917], [-6.411, -8.956, -14.594], [-10.49, -8.966, -14.594], [-1.842, -4.587, -14.098], [-5.512, -4.19, -13.945], [-4.954, -0.23, -13.951], [-7.532, -0.64, -13.987], [-7.596, -5.462, -13.848], [-4.04, -5.999, -13.854], [-2.005, -2.916, -12.141], [-9.965, -8.465, -12.08], [-3.994, -1.274, -12.028], [-6.046, -8.55, -12.034], [-7.997, -1.414, -11.945], [-7.956, -6.907, -11.964], [-5.926, -2.872, -11.837], [-4.013, -7.08, -11.782], [-9.967, -10.118, -10.131], [-6.0, -10.135, -10.068], [-2.049, -4.38, -10.03], [-7.983, 0.013, -10.036], [-3.984, -0.021, -10.021], [-6.033, -4.446, -9.9], [-8.056, -5.7, -9.938], [-4.021, -5.71, -9.884], [-10.004, -8.613, -8.05], [-6.01, -8.584, -8.034], [-2.0, -2.844, -8.016], [-6.011, -2.824, -7.974], [-8.007, -1.276, -8.016], [-4.001, -1.293, -8.004], [-8.023, -7.042, -7.983], [-3.995, -7.058, -7.949], [-8.004, -5.714, -6.003], [-10.005, -10.119, -6.003], [-4.002, -5.714, -6.003], [-6.003, -10.119, -6.003], [-4.002, 0.0, -6.003], [-6.003, -4.406, -6.003], [0.0, 0.0, -6.003], [-2.001, -4.406, -6.003], [-8.004, -7.021, -4.002], [-10.005, -8.57, -4.002], [-4.002, -7.021, -4.002], [-6.003, -8.57, -4.002], [-4.002, -1.308, -4.002], [-6.003, -2.857, -4.002], [-8.004, -1.308, -4.002], [-2.001, -2.857, -4.002], [-8.004, -5.714, -2.001], [-10.005, -10.119, -2.001], [-4.002, -5.714, -2.001], [-6.003, -10.119, -2.001], [-4.002, 0.0, -2.001], [-6.003, -4.406, -2.001], [0.0, 0.0, -2.001], [-2.001, -4.406, -2.001], [-8.004, -7.021, 0.0], [-10.005, -8.57, 0.0], [-4.002, -7.021, 0.0], [-6.003, -8.57, 0.0], [-4.002, -1.308, 0.0], [-6.003, -2.857, 0.0], [-8.004, -1.308, 0.0], [-2.001, -2.857, 0.0], [-8.004, -5.714, 2.001], [-10.005, -10.119, 2.001], [-4.002, -5.714, 2.001], [-6.003, -10.119, 2.001], [-4.002, 0.0, 2.001], [-6.003, -4.406, 2.001], [0.0, 0.0, 2.001], [-2.001, -4.406, 2.001], [-8.004, -7.021, 4.002], [-10.005, -8.57, 4.002], [-4.002, -7.021, 4.002], [-6.003, -8.57, 4.002], [-4.002, -1.308, 4.002], [-6.003, -2.857, 4.002], [-8.004, -1.308, 4.002], [-2.001, -2.857, 4.002], [-8.004, -5.714, 6.003], [-10.005, -10.119, 6.003], [-4.002, -5.714, 6.003], [-6.003, -10.119, 6.003], [-4.002, 0.0, 6.003], [-6.003, -4.406, 6.003], [0.0, 0.0, 6.003], [-2.001, -4.406, 6.003], [-8.002, -1.358, 7.942], [-3.974, -1.326, 7.985], [-7.976, -7.004, 7.994], [-3.99, -7.009, 8.012], [-9.987, -8.539, 7.967], [-5.979, -8.571, 8.03], [-1.998, -2.9, 8.033], [-5.982, -2.873, 8.035], [-7.969, -0.047, 9.898], [-3.928, 0.015, 9.942], [-9.974, -10.189, 9.871], [-7.997, -5.714, 10.0], [-3.986, -5.714, 10.024], [-5.926, -10.121, 10.042], [-2.003, -4.404, 10.082], [-5.974, -4.421, 10.076], [-7.956, -1.416, 11.825], [-10.103, -8.585, 11.767], [-8.0, -7.177, 11.857], [-3.942, -1.162, 11.987], [-5.859, -2.801, 12.019], [-4.033, -7.001, 12.045], [-2.008, -2.83, 12.112], [-5.957, -8.683, 12.169], [-7.592, -0.444, 13.926], [-4.261, 0.23, 13.931], [-10.298, -9.878, 13.889], [-8.105, -6.275, 14.019], [-1.843, -4.399, 14.117], [-3.288, -6.432, 14.239], [-5.807, -10.258, 14.321], [-5.376, -3.149, 14.624], [-5.98, -8.834, 16.106], [-4.814, -6.657, 16.069], [-11.128, -8.902, 16.052], [-4.326, -1.842, 16.09], [-8.628, -4.278, 16.102], [-1.868, -2.013, 16.09], [-3.283, -4.318, 16.118], [-7.294, -2.004, 16.131], [-6.21, -4.505, 16.124], [-9.79, -6.682, 16.191], [-9.861, -11.14, 16.195], [-8.537, -8.897, 16.171], [-4.617, -11.224, 16.202], [-7.218, -11.133, 16.221], [-7.31, -6.641, 16.311], [-3.892, -7.709, 18.183], [-2.636, -5.503, 18.213], [-6.615, -3.185, 18.203], [-5.27, -5.47, 18.24], [-3.937, -3.158, 18.199], [-5.239, -10.012, 18.246], [-5.26, -0.904, 18.26], [-1.28, -3.18, 18.254], [-10.614, -10.024, 18.236], [-2.592, -0.929, 18.248], [-7.896, -0.877, 18.264], [-9.246, -7.74, 18.317], [-7.935, -5.42, 18.291], [-7.908, -10.007, 18.277], [-6.607, -7.791, 18.313], [-5.265, -3.182, 20.32], [-1.257, -0.893, 20.344], [-9.258, -10.042, 20.355], [-5.247, -7.751, 20.357], [-9.279, -5.465, 20.347], [-6.611, -0.865, 20.35], [-6.596, -10.013, 20.349], [-10.64, -7.721, 20.347], [-6.606, -5.44, 20.347], [-2.628, -3.153, 20.325], [-7.905, -3.205, 20.328], [-3.899, -0.922, 20.342], [-3.904, -10.064, 20.34], [-7.903, -7.778, 20.376], [-3.909, -5.49, 20.33], [-1.959, -2.044, 22.438], [-9.964, -11.185, 22.451], [-5.956, -8.9, 22.447], [-9.961, -6.618, 22.441], [-5.959, -4.318, 22.437], [-7.259, -2.04, 22.444], [-7.26, -11.184, 22.447], [-3.25, -8.898, 22.448], [-7.253, -6.606, 22.448], [-3.253, -4.322, 22.438], [-4.555, -2.039, 22.438], [-4.549, -11.178, 22.446], [-8.55, -8.9, 22.452], [-4.549, -6.6, 22.442], [-8.552, -4.319, 22.438], [-6.605, -3.209, 24.544], [-2.602, -0.928, 24.548], [-10.607, -10.067, 24.549], [-6.605, -7.783, 24.542], [-2.603, -5.494, 24.533], [-7.9, -0.867, 24.55], [-7.9, -10.013, 24.55], [-3.903, -7.723, 24.539], [-7.901, -5.436, 24.537], [-3.9, -3.151, 24.541], [-1.25, -3.179, 24.547], [-5.251, -0.899, 24.554], [-5.252, -10.039, 24.554], [-9.254, -7.752, 24.544], [-5.255, -5.465, 24.543], [-5.247, -3.175, 26.64], [-1.248, -0.898, 26.645], [-9.255, -10.045, 26.644], [-5.254, -7.758, 26.628], [-9.254, -5.463, 26.622], [-6.598, -0.87, 26.656], [-6.605, -10.02, 26.647], [-10.605, -7.729, 26.631], [-6.602, -5.433, 26.632], [-2.599, -3.145, 26.64], [-7.904, -3.205, 26.646], [-3.899, -0.924, 26.654], [-3.901, -10.074, 26.646], [-7.905, -7.79, 26.635], [-3.897, -5.493, 26.627], [-1.952, -2.034, 28.75], [-9.955, -11.182, 28.769], [-5.938, -8.903, 28.728], [-9.96, -6.597, 28.703], [-5.967, -4.31, 28.735], [-7.261, -2.04, 28.765], [-7.243, -11.184, 28.778], [-3.232, -8.907, 28.736], [-7.254, -6.605, 28.718], [-3.264, -4.315, 28.73], [-4.549, -2.034, 28.759], [-4.53, -11.19, 28.755], [-8.535, -8.92, 28.733], [-4.56, -6.61, 28.711], [-8.553, -4.329, 28.734]]}}, {"contact_face": "(10-10)", "contact_strains_percent": [3.8, 2.5], "area_angstrom2": 91.5, "formula": "Ga32In28P60Si60V33", "electron_barrier_eV": 0.86, "hole_barrier_eV": 0.87, "interface_energy_J_per_m2": 1.42, "rough_electron_barriers_at_the_semiconductors_upper_and_lower_faces_from_the_field_in_its_middle_eV": [0.78, 0.94], "k_mesh": [4, 2, 1], "largest_force_eV_per_angstrom": 0.048, "relaxation_settled": true, "thickest_mixed_layer_angstrom": 0.0, "contact_atoms": 93, "contact_atoms_over_3.6_angstrom_from_the_semiconductors": 57, "structure_from_the_learned_potential": {"lattice_angstrom": [[8.004, 0.0, 0.0], [0.0, 11.427, 0.0], [-2.582, 3.862, 43.479]], "species": ["Si", "Si", "Si", "Si", "Si", "Si", "V", "V", "V", "Si", "Si", "Si", "Si", "Si", "Si", "Si", "Si", "Si", "V", "V", "V", "V", "V", "V", "Si", "Si", "Si", "P", "P", "Ga", "Ga", "P", "P", "Ga", "Ga", "In", "P", "In", "In", "P", "In", "P", "P", "P", "P", "Ga", "Ga", "P", "P", "Ga", "Ga", "In", "In", "In", "In", "P", "P", "P", "P", "Ga", "P", "Ga", "P", "Ga", "P", "Ga", "P", "P", "In", "P", "In", "P", "In", "P", "In", "Ga", "P", "Ga", "P", "Ga", "P", "Ga", "P", "P", "In", "P", "In", "P", "In", "P", "In", "Ga", "P", "Ga", "P", "Ga", "P", "Ga", "P", "P", "In", "P", "In", "P", "In", "P", "In", "Ga", "P", "Ga", "P", "Ga", "P", "Ga", "P", "P", "P", "P", "P", "In", "In", "In", "In", "Ga", "Ga", "P", "P", "Ga", "Ga", "P", "P", "P", "In", "P", "In", "P", "In", "P", "In", "Ga", "Ga", "P", "P", "Ga", "Ga", "P", "P", "Si", "Si", "Si", "V", "V", "V", "V", "V", "V", "Si", "Si", "Si", "Si", "Si", "Si", "Si", "Si", "Si", "V", "V", "V", "Si", "Si", "Si", "Si", "Si", "Si", "Si", "Si", "Si", "V", "V", "V", "V", "V", "V", "Si", "Si", "Si", "Si", "Si", "Si", "Si", "Si", "Si", "V", "V", "V", "Si", "Si", "Si", "Si", "Si", "Si", "Si", "Si", "Si", "V", "V", "V", "V", "V", "V", "Si", "Si", "Si"], "cartesian_positions_angstrom": [[4.046, 10.023, -18.511], [3.619, 6.782, -18.513], [6.698, 6.203, -18.508], [1.366, 2.398, -18.472], [0.97, 10.61, -18.476], [6.302, 2.968, -18.463], [1.154, 6.505, -17.872], [3.833, 2.67, -17.852], [6.515, 10.305, -17.849], [2.267, 8.75, -17.322], [5.415, 8.048, -17.323], [4.916, 4.961, -17.212], [0.06, 4.253, -17.192], [2.739, 0.423, -17.16], [7.61, 1.137, -17.116], [7.882, 8.372, -16.686], [5.161, 0.714, -16.605], [2.45, 4.726, -16.497], [4.083, 9.814, -15.98], [1.451, 2.44, -15.952], [6.676, 6.269, -15.951], [3.638, 6.947, -15.935], [1.006, 10.539, -15.916], [6.194, 3.018, -15.906], [3.767, 2.926, -15.425], [6.533, 9.982, -15.389], [1.152, 6.597, -15.326], [2.199, 8.748, -14.695], [5.512, 7.925, -14.585], [7.878, 4.459, -14.423], [4.778, 5.026, -14.403], [1.87, 1.067, -14.092], [5.98, 1.529, -13.974], [4.07, 11.394, -13.907], [7.754, 11.417, -13.67], [2.001, 8.776, -12.108], [4.059, 4.368, -12.11], [5.85, 8.554, -12.074], [2.056, 2.74, -12.043], [0.074, 4.295, -12.028], [6.04, 2.829, -11.816], [4.014, 10.253, -11.83], [7.869, 10.076, -11.78], [2.03, 7.053, -10.19], [6.003, 6.966, -10.112], [0.047, 5.723, -10.108], [3.997, 5.683, -10.106], [2.003, 1.291, -9.957], [6.01, 1.297, -9.85], [7.989, 11.419, -9.853], [4.01, 11.454, -9.836], [2.013, 8.507, -8.065], [6.011, 8.515, -8.056], [1.992, 2.885, -7.995], [6.009, 2.936, -7.949], [0.018, 4.467, -8.04], [3.983, 4.446, -8.036], [4.007, 10.064, -7.946], [0.015, 10.061, -7.941], [8.004, 0.0, -6.003], [6.003, 7.021, -6.003], [8.004, 5.714, -6.003], [6.003, 1.308, -6.003], [4.002, 0.0, -6.003], [2.001, 7.021, -6.003], [4.002, 5.714, -6.003], [2.001, 1.308, -6.003], [8.004, 10.119, -4.002], [6.003, 8.57, -4.002], [8.004, 4.406, -4.002], [6.003, 2.857, -4.002], [4.002, 10.119, -4.002], [2.001, 8.57, -4.002], [4.002, 4.406, -4.002], [2.001, 2.857, -4.002], [8.004, 0.0, -2.001], [6.003, 7.021, -2.001], [8.004, 5.714, -2.001], [6.003, 1.308, -2.001], [4.002, 0.0, -2.001], [2.001, 7.021, -2.001], [4.002, 5.714, -2.001], [2.001, 1.308, -2.001], [8.004, 10.119, 0.0], [6.003, 8.57, 0.0], [8.004, 4.406, 0.0], [6.003, 2.857, 0.0], [4.002, 10.119, 0.0], [2.001, 8.57, 0.0], [4.002, 4.406, 0.0], [2.001, 2.857, 0.0], [8.004, 0.0, 2.001], [6.003, 7.021, 2.001], [8.004, 5.714, 2.001], [6.003, 1.308, 2.001], [4.002, 0.0, 2.001], [2.001, 7.021, 2.001], [4.002, 5.714, 2.001], [2.001, 1.308, 2.001], [8.004, 10.119, 4.002], [6.003, 8.57, 4.002], [8.004, 4.406, 4.002], [6.003, 2.857, 4.002], [4.002, 10.119, 4.002], [2.001, 8.57, 4.002], [4.002, 4.406, 4.002], [2.001, 2.857, 4.002], [8.004, 0.0, 6.003], [6.003, 7.021, 6.003], [8.004, 5.714, 6.003], [6.003, 1.308, 6.003], [4.002, 0.0, 6.003], [2.001, 7.021, 6.003], [4.002, 5.714, 6.003], [2.001, 1.308, 6.003], [-0.004, 4.348, 7.937], [4.006, 4.35, 7.959], [4.002, 10.176, 8.035], [7.986, 10.149, 8.036], [2.003, 8.633, 7.947], [5.98, 8.603, 7.986], [6.004, 2.796, 8.056], [2.002, 2.801, 8.061], [7.968, 5.758, 9.809], [3.977, 5.685, 9.898], [1.992, 6.985, 9.854], [5.975, 7.015, 9.955], [4.023, 11.429, 10.097], [0.01, 11.391, 10.102], [1.993, 1.28, 10.137], [6.019, 1.299, 10.148], [7.952, 4.478, 11.756], [1.995, 8.584, 11.748], [3.854, 4.35, 11.856], [6.044, 8.522, 11.99], [4.045, 10.047, 12.034], [5.953, 2.951, 12.082], [0.054, 10.106, 12.131], [1.831, 2.837, 12.149], [3.869, 5.606, 13.815], [7.535, 5.38, 13.839], [2.394, 7.429, 13.975], [5.856, 6.949, 14.062], [4.052, 10.296, 14.481], [0.882, 10.6, 14.485], [1.455, 2.339, 14.668], [6.368, 2.948, 14.679], [6.486, 10.475, 15.338], [3.959, 2.702, 15.402], [1.14, 6.387, 15.439], [5.106, 4.853, 15.93], [7.664, 1.229, 15.944], [2.366, 8.81, 15.945], [0.176, 4.138, 15.965], [2.732, 0.606, 15.976], [5.486, 8.257, 15.97], [7.902, 8.527, 16.485], [5.212, 0.818, 16.606], [2.63, 4.635, 16.6], [3.736, 6.862, 17.145], [6.788, 6.269, 17.172], [4.087, 10.086, 17.245], [1.044, 10.661, 17.249], [1.453, 2.449, 17.314], [6.383, 3.005, 17.316], [1.258, 6.541, 17.844], [6.566, 10.371, 17.872], [3.923, 2.74, 17.904], [5.019, 5.003, 18.473], [5.494, 8.108, 18.494], [2.342, 8.793, 18.498], [0.162, 4.306, 18.51], [2.814, 0.5, 18.514], [7.674, 1.166, 18.518], [5.245, 0.835, 19.136], [7.92, 8.454, 19.094], [2.595, 4.651, 19.128], [4.139, 10.048, 19.811], [6.821, 6.24, 19.79], [1.48, 2.435, 19.824], [1.009, 10.664, 19.806], [3.69, 6.861, 19.791], [6.359, 3.054, 19.829], [6.579, 10.352, 20.48], [1.25, 6.552, 20.475], [3.919, 2.747, 20.493], [2.78, 0.548, 21.111], [5.449, 8.163, 21.116], [0.119, 4.366, 21.124], [2.381, 8.738, 21.119], [5.056, 4.938, 21.12], [7.717, 1.121, 21.116], [5.247, 0.837, 21.745], [7.915, 8.45, 21.746], [2.587, 4.65, 21.753], [1.008, 10.7, 22.354], [3.681, 6.894, 22.373], [6.354, 3.092, 22.376], [4.149, 10.01, 22.364], [6.822, 6.21, 22.374], [1.491, 2.397, 22.362], [3.922, 2.75, 23.02], [6.586, 10.352, 23.006], [1.249, 6.549, 23.02], [2.809, 0.522, 23.651], [5.471, 8.145, 23.69], [0.148, 4.336, 23.694], [7.69, 1.15, 23.652], [2.343, 8.758, 23.689], [5.033, 4.959, 23.705], [5.251, 0.844, 24.327], [7.907, 8.453, 24.39], [2.594, 4.649, 24.37]]}, "structure_relaxed_in_r2scan": {"lattice_angstrom": [[8.004, 0.0, 0.0], [0.0, 11.427, 0.0], [-2.576, 3.892, 43.523]], "species": ["Si", "Si", "Si", "Si", "Si", "Si", "V", "V", "V", "Si", "Si", "Si", "Si", "Si", "Si", "Si", "Si", "Si", "V", "V", "V", "V", "V", "V", "Si", "Si", "Si", "P", "P", "Ga", "Ga", "P", "P", "Ga", "Ga", "In", "P", "In", "In", "P", "In", "P", "P", "P", "P", "Ga", "Ga", "P", "P", "Ga", "Ga", "In", "In", "In", "In", "P", "P", "P", "P", "Ga", "P", "Ga", "P", "Ga", "P", "Ga", "P", "P", "In", "P", "In", "P", "In", "P", "In", "Ga", "P", "Ga", "P", "Ga", "P", "Ga", "P", "P", "In", "P", "In", "P", "In", "P", "In", "Ga", "P", "Ga", "P", "Ga", "P", "Ga", "P", "P", "In", "P", "In", "P", "In", "P", "In", "Ga", "P", "Ga", "P", "Ga", "P", "Ga", "P", "P", "P", "P", "P", "In", "In", "In", "In", "Ga", "Ga", "P", "P", "Ga", "Ga", "P", "P", "P", "In", "P", "In", "P", "In", "P", "In", "Ga", "Ga", "P", "P", "Ga", "Ga", "P", "P", "Si", "Si", "Si", "V", "V", "V", "V", "V", "V", "Si", "Si", "Si", "Si", "Si", "Si", "Si", "Si", "Si", "V", "V", "V", "Si", "Si", "Si", "Si", "Si", "Si", "Si", "Si", "Si", "V", "V", "V", "V", "V", "V", "Si", "Si", "Si", "Si", "Si", "Si", "Si", "Si", "Si", "V", "V", "V", "Si", "Si", "Si", "Si", "Si", "Si", "Si", "Si", "Si", "V", "V", "V", "V", "V", "V", "Si", "Si", "Si"], "cartesian_positions_angstrom": [[4.04, 10.001, -18.522], [3.625, 6.784, -18.513], [6.712, 6.178, -18.515], [1.36, 2.382, -18.482], [0.947, 10.609, -18.49], [6.306, 2.96, -18.476], [1.167, 6.497, -17.911], [3.834, 2.63, -17.834], [6.499, 10.312, -17.894], [2.255, 8.725, -17.318], [5.442, 8.042, -17.33], [4.9, 4.954, -17.199], [0.039, 4.262, -17.198], [2.752, 0.382, -17.181], [7.601, 1.134, -17.107], [7.885, 8.365, -16.696], [5.166, 0.705, -16.634], [2.404, 4.765, -16.48], [4.064, 9.783, -15.99], [1.464, 2.449, -15.969], [6.677, 6.242, -15.984], [3.68, 6.965, -15.95], [1.006, 10.55, -15.929], [6.191, 3.033, -15.939], [3.752, 3.026, -15.413], [6.534, 9.996, -15.425], [1.146, 6.625, -15.34], [2.172, 8.699, -14.673], [5.557, 7.946, -14.612], [7.89, 4.464, -14.399], [4.815, 5.102, -14.352], [1.856, 1.026, -14.12], [5.928, 1.551, -13.978], [4.08, 11.347, -13.904], [7.714, 11.414, -13.672], [1.987, 8.748, -12.099], [4.052, 4.382, -12.116], [5.849, 8.534, -12.094], [2.06, 2.725, -12.076], [0.093, 4.304, -12.014], [6.045, 2.861, -11.813], [4.004, 10.227, -11.82], [7.858, 10.067, -11.78], [2.021, 7.049, -10.168], [5.997, 6.963, -10.117], [0.042, 5.717, -10.093], [3.989, 5.679, -10.097], [2.002, 1.284, -9.975], [6.012, 1.294, -9.866], [7.99, 11.412, -9.863], [4.011, 11.449, -9.844], [2.013, 8.511, -8.063], [6.01, 8.513, -8.064], [1.988, 2.878, -8.008], [6.006, 2.926, -7.958], [0.012, 4.458, -8.031], [3.981, 4.437, -8.031], [4.009, 10.063, -7.942], [0.012, 10.059, -7.939], [8.004, 0.0, -6.003], [6.003, 7.021, -6.003], [8.004, 5.714, -6.003], [6.003, 1.308, -6.003], [4.002, 0.0, -6.003], [2.001, 7.021, -6.003], [4.002, 5.714, -6.003], [2.001, 1.308, -6.003], [8.004, 10.119, -4.002], [6.003, 8.57, -4.002], [8.004, 4.406, -4.002], [6.003, 2.857, -4.002], [4.002, 10.119, -4.002], [2.001, 8.57, -4.002], [4.002, 4.406, -4.002], [2.001, 2.857, -4.002], [8.004, 0.0, -2.001], [6.003, 7.021, -2.001], [8.004, 5.714, -2.001], [6.003, 1.308, -2.001], [4.002, 0.0, -2.001], [2.001, 7.021, -2.001], [4.002, 5.714, -2.001], [2.001, 1.308, -2.001], [8.004, 10.119, 0.0], [6.003, 8.57, 0.0], [8.004, 4.406, 0.0], [6.003, 2.857, 0.0], [4.002, 10.119, 0.0], [2.001, 8.57, 0.0], [4.002, 4.406, 0.0], [2.001, 2.857, 0.0], [8.004, 0.0, 2.001], [6.003, 7.021, 2.001], [8.004, 5.714, 2.001], [6.003, 1.308, 2.001], [4.002, 0.0, 2.001], [2.001, 7.021, 2.001], [4.002, 5.714, 2.001], [2.001, 1.308, 2.001], [8.004, 10.119, 4.002], [6.003, 8.57, 4.002], [8.004, 4.406, 4.002], [6.003, 2.857, 4.002], [4.002, 10.119, 4.002], [2.001, 8.57, 4.002], [4.002, 4.406, 4.002], [2.001, 2.857, 4.002], [8.004, 0.0, 6.003], [6.003, 7.021, 6.003], [8.004, 5.714, 6.003], [6.003, 1.308, 6.003], [4.002, 0.0, 6.003], [2.001, 7.021, 6.003], [4.002, 5.714, 6.003], [2.001, 1.308, 6.003], [-0.0, 4.345, 7.938], [4.01, 4.338, 7.952], [3.999, 10.165, 8.029], [7.985, 10.136, 8.028], [2.002, 8.622, 7.957], [5.977, 8.594, 7.995], [6.01, 2.79, 8.062], [2.003, 2.794, 8.065], [7.973, 5.748, 9.82], [3.981, 5.662, 9.898], [2.0, 6.973, 9.864], [5.97, 6.998, 9.96], [4.026, 11.412, 10.091], [0.013, 11.365, 10.096], [1.992, 1.26, 10.126], [6.023, 1.276, 10.136], [7.949, 4.443, 11.742], [2.007, 8.57, 11.762], [3.857, 4.326, 11.843], [6.036, 8.488, 12.009], [4.052, 10.04, 12.03], [5.952, 2.919, 12.075], [0.051, 10.079, 12.132], [1.835, 2.803, 12.144], [3.837, 5.573, 13.812], [7.509, 5.33, 13.826], [2.353, 7.41, 14.004], [5.822, 6.911, 14.093], [4.093, 10.302, 14.46], [0.845, 10.567, 14.474], [1.474, 2.352, 14.663], [6.348, 2.892, 14.67], [6.495, 10.512, 15.357], [3.964, 2.709, 15.392], [1.11, 6.352, 15.451], [5.126, 4.863, 15.931], [7.707, 1.249, 15.976], [2.449, 8.857, 15.948], [0.148, 4.139, 15.962], [2.756, 0.626, 15.982], [5.45, 8.285, 15.988], [7.9, 8.569, 16.531], [5.232, 0.836, 16.597], [2.637, 4.655, 16.595], [3.736, 6.868, 17.143], [6.8, 6.286, 17.162], [4.1, 10.15, 17.264], [1.048, 10.693, 17.238], [1.48, 2.478, 17.298], [6.378, 3.006, 17.307], [1.271, 6.59, 17.86], [6.564, 10.366, 17.897], [3.926, 2.774, 17.909], [5.029, 5.016, 18.482], [5.499, 8.122, 18.499], [2.356, 8.822, 18.5], [0.152, 4.336, 18.509], [2.815, 0.539, 18.518], [7.689, 1.178, 18.518], [5.257, 0.861, 19.152], [7.927, 8.48, 19.111], [2.593, 4.667, 19.136], [4.141, 10.076, 19.82], [6.823, 6.26, 19.789], [1.481, 2.462, 19.832], [1.024, 10.682, 19.824], [3.688, 6.882, 19.791], [6.368, 3.067, 19.83], [6.582, 10.365, 20.486], [1.255, 6.575, 20.489], [3.927, 2.769, 20.5], [2.786, 0.57, 21.132], [5.455, 8.177, 21.129], [0.122, 4.38, 21.137], [2.38, 8.76, 21.135], [5.059, 4.961, 21.133], [7.722, 1.135, 21.131], [5.256, 0.858, 21.761], [7.918, 8.469, 21.76], [2.588, 4.669, 21.77], [1.012, 10.712, 22.388], [3.685, 6.91, 22.391], [6.352, 3.101, 22.397], [4.155, 10.031, 22.386], [6.829, 6.229, 22.399], [1.491, 2.424, 22.388], [3.921, 2.77, 23.032], [6.592, 10.368, 23.026], [1.25, 6.567, 23.045], [2.821, 0.547, 23.678], [5.488, 8.157, 23.713], [0.143, 4.358, 23.721], [7.69, 1.17, 23.679], [2.35, 8.774, 23.719], [5.035, 4.979, 23.728], [5.257, 0.859, 24.342], [7.918, 8.484, 24.415], [2.595, 4.655, 24.378]]}}], "notes_on_the_results": {"notes": ["the search could add or remove atoms at the chemical potentials given, as if from a reservoir, and the interface energy includes what that gained; had the two crystals been their only source, with pure elements left over or the alloy's proportions shifted, the same cells would give 1.73 J/m², or less if those elements reacted in turn"]}, "run_times": ["structure search with the learned potential PET-MAD, 2 runs (213 to 255 atoms): 1,114 to 1,384 s each on 16 vCPUs (AMD EPYC).", "r²SCAN relaxation in our DFT code (255 atoms): 418 s on 60 vCPUs (AMD EPYC).", "r²SCAN single point in our DFT code (255 atoms): 587 s on 60 vCPUs (AMD EPYC).", "r²SCAN relaxation in our DFT code (213 atoms): 633 s on 16 vCPUs (Intel Xeon).", "r²SCAN single point in our DFT code (213 atoms): 373 s on 16 vCPUs (Intel Xeon)."]}